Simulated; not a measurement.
{"formula": "BaBe2N2", "space_group": "I4/mcm", "property": "phonon spectrum", "method": {"name": "harmonic phonons by finite displacements in r²SCAN", "program": "The DFT code for the forces and phonopy 4.13 for the interpolation, with our own scripts for the force constants and sums", "known_error": "In our tests of r²SCAN on insulators without moments, the highest optical frequency at Γ, without any longitudinal shift, was typically 1.3% from the measured one (91 crystals) and the entropy at 298 K 1.2% (62), with nine in ten within about 6 and 4%, but one soft polar mode was 30% too low."}, "notes": ["The force constants are from frozen waves at 4 distinct wavevectors, on a superlattice that is at least 11 Å across.", "The LO–TO splitting is from Born charges and ε∞ found by perturbation theory with r²SCAN.", "The optical frequencies at Γ are without the shift of the longitudinal modes.", "The sums over the modes are given whether or not the crystal survives to each temperature, and leave out anharmonicity and thermal expansion.", "An instability between the calculated wavevectors could be missed, as could a weak one to a uniform strain.", "The Debye temperature is that of a Debye spectrum with the same mean frequency, and can lie far from the usual one, which rests on the sound waves.", "The dispersion's lines are in the reciprocal axes of the conventional cell, and run from Γ up to the wave that doubles the primitive cell. A point with * is interpolated, which is least sure for the lowest branches, and can make a real mode imaginary. At ζ = 0 the longitudinal modes have their shift for that direction.", "Wavevectors q are in the reciprocal axes of the conventional cell.", "The remaining notes are on the crystal's structure and ground state.", "The gap in r²SCAN is typically 20 to 30% too narrow, by our tests."], "values": {"has_imaginary_modes": false, "highest_frequency_cm-1": 1049, "optical_frequencies_at_gamma_cm-1": [89, 89, 93, 156, 157, 157, 174, 174, 223, 279, 575, 575, 582, 593, 593, 637, 639, 657, 663, 665, 791, 791, 809, 879, 879, 985, 1000], "highest_longitudinal_frequency_at_gamma_cm-1": 1036, "frequencies_at_zone_boundary_cm-1": {"q = (1/2, 1/2, 0)": [75, 79, 84, 88, 107, 133, 153, 187, 205, 246, 283, 294, 448, 457, 500, 500, 573, 586, 645, 658, 670, 673, 701, 702, 823, 831, 884, 928, 1041, 1049], "q = (1/2, 0, 1/2)": [80, 80, 97, 97, 113, 113, 196, 196, 205, 205, 297, 297, 421, 421, 498, 498, 573, 573, 652, 652, 665, 665, 725, 725, 847, 847, 951, 951, 980, 980], "q = (0, 0, 1)": [87, 87, 88, 116, 116, 156, 156, 166, 176, 176, 228, 257, 277, 569, 569, 597, 597, 611, 632, 634, 660, 666, 678, 792, 792, 803, 874, 874, 993, 999]}, "dispersion_cm-1": {"(ζ, 0, 0)": {"ζ = 0": [0, 0, 0, 89, 89, 93, 156, 157, 157, 174, 215, 223, 279, 575, 575, 582, 593, 601, 637, 639, 657, 663, 665, 791, 806, 809, 879, 985, 1000, 1036], "ζ = 1/2*": [69, 89, 96, 98, 109, 116, 162, 202, 203, 222, 293, 301, 420, 423, 498, 499, 569, 577, 647, 660, 663, 664, 720, 730, 845, 848, 943, 956, 963, 1014], "ζ = 1": [87, 87, 88, 116, 116, 156, 156, 166, 176, 176, 228, 257, 277, 569, 569, 597, 597, 611, 632, 634, 660, 666, 678, 792, 792, 803, 874, 874, 993, 999]}, "(ζ, ζ, 0)": {"ζ = 0": [0, 0, 0, 89, 89, 93, 156, 157, 157, 174, 215, 223, 279, 575, 575, 582, 593, 601, 637, 639, 657, 663, 665, 791, 806, 809, 879, 985, 1000, 1036], "ζ = 1/4*": [57, 58, 88, 92, 99, 113, 149, 177, 207, 208, 216, 343, 354, 443, 529, 562, 572, 580, 649, 653, 667, 668, 690, 734, 813, 882, 895, 930, 1020, 1041], "ζ = 1/2": [75, 79, 84, 88, 107, 133, 153, 187, 205, 246, 283, 294, 448, 457, 500, 500, 573, 586, 645, 658, 670, 673, 701, 702, 823, 831, 884, 928, 1041, 1049]}, "(0, 0, ζ)": {"ζ = 0": [0, 0, 0, 89, 89, 93, 157, 157, 174, 174, 223, 279, 294, 575, 575, 582, 593, 593, 637, 639, 663, 665, 686, 791, 791, 809, 879, 879, 985, 1000], "ζ = 1/2*": [56, 56, 90, 105, 105, 107, 165, 165, 169, 169, 226, 278, 280, 571, 571, 596, 596, 597, 635, 636, 661, 666, 682, 791, 791, 806, 876, 876, 989, 1000], "ζ = 1": [87, 87, 88, 116, 116, 156, 156, 166, 176, 176, 228, 257, 277, 569, 569, 597, 597, 611, 632, 634, 660, 666, 678, 792, 792, 803, 874, 874, 993, 999]}}, "density_of_states": {"bin_width_cm-1": 100, "percent_of_modes": [13, 15, 10, 4, 5, 13, 15, 5, 9, 7, 4]}, "mean_frequency_cm-1": 485, "mean_frequency_by_element_cm-1": {"Ba": 101, "Be": 669, "N": 491}, "debye_temperature_of_the_mean_frequency_K": 930, "widest_gap_cm-1": 21, "branch_groups": [{"branches": 18, "range_cm-1": [0, 611], "kinetic_energy_percent": {"N": 43, "Ba": 33, "Be": 23}}, {"branches": 12, "range_cm-1": [632, 1049], "kinetic_energy_percent": {"Be": 65, "N": 35}}], "zero_point_energy_meV_per_atom": 90.1, "vibrational_free_energy_meV_per_atom": {"50 K": 90, "100 K": 88, "200 K": 80, "298 K": 65, "600 K": -10, "1000 K": -161}, "vibrational_entropy_J_per_K_mol_atoms": {"50 K": 1.5, "100 K": 5.0, "200 K": 11.4, "298 K": 16.9, "600 K": 30.3, "1000 K": 41.9}, "isochoric_heat_capacity_J_per_K_mol_atoms": {"50 K": 3.3, "100 K": 6.9, "200 K": 11.9, "298 K": 15.9, "600 K": 21.6, "1000 K": 23.6}, "isochoric_specific_heat_at_298_K_J_per_g_K": 0.434, "mean_on_site_force_constant_N_per_m": {"Ba": 103, "Be": 262, "N": 263}, "rms_displacement_along_one_axis_at_298_K_Å": {"Ba": 0.082, "Be": 0.076, "N": 0.088}, "rms_displacement_along_one_axis_at_0_K_Å": {"Ba": 0.036, "Be": 0.059, "N": 0.06}, "rms_displacement_by_axis_at_298_K_Å": {"Ba": {"c": 0.084, "perpendicular to c": 0.081}, "Be": {"c": 0.089, "perpendicular to c": 0.069}, "N": {"c": 0.121, "perpendicular to c": 0.065}}}, "structure": {"cell": {"a": 5.645, "c": 8.434}, "sites": [["Ba", "4a", 0, 0, 0.25], ["Be", "8h", 0.1283, 0.6283, 0], ["N", "8h", 0.3337, 0.8337, 0]], "relaxed_in": "r²SCAN", "starting_structure": "a calculated one from the Materials Project"}, "ground_state": {"method": "r²SCAN", "program": "dft", "energy_above_hull_meV_per_atom": 0, "magnetic_order": "none"}, "notes_on_the_results": {"notes": ["The zone's boundary is listed only where a wave doubles the cell. The softest mode there has 99% of its kinetic energy on Ba, and moves the atoms mostly perpendicular to c. Ba moves furthest."]}, "run_times": {"this_property": ["r²SCAN single point, 7 runs (10 atoms, 6×6×6 k-mesh): 8 to 22 s each on 4 vCPUs (AMD EPYC), summing to 2.0 min.", "r²SCAN single point, 16 runs (20 atoms, 108 k-points): 11 to 26 s each on 16 vCPUs (AMD EPYC), summing to 3.8 min.", "r²SCAN DFPT permittivity and Born charges with their ground state (10 atoms, 5×5×5 k-mesh, further k-points of its own for the field's response): 9 s on 16 vCPUs (AMD EPYC).", "phonopy, phonon spectrum and thermal properties from given force constants (10 atoms): 4 s on 4 vCPUs (AMD EPYC).", "phonopy, phonon density of states from given force constants (10 atoms): 2 s on 4 vCPUs (AMD EPYC).", "phonopy, phonon dispersion from given force constants (10 atoms): 2 s on 4 vCPUs (AMD EPYC).", "Together these used 71 vCPU-minutes."]}}